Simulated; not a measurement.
{"formula": "Ba3Pd2Ag7", "space_group": "R-3m", "property": "relaxed structure and formation energy", "method": {"name": "r²SCAN", "program": "dft", "known_error": "On alloys and other crystals with few anions or none in our tests, it missed measured formation enthalpies by 0.05 eV per atom and volumes by 1.5% on average. Its competing phases and elements may have used any of our builds. Put on one zero, their energies agreed within 0.13 meV per atom in nine of ten, but about one magnetic run in fifty ended in another state."}, "notes": ["A learned potential took the relaxation's first steps, and DFT finished it. No distortion of lower symmetry was looked for, except any that an order of spins or orbitals brings, so the crystal may be unstable against one.", "The hull is built from a list of measured and predicted phases of these elements, in the same method. Most of those were relaxed by a learned potential and then loosely by DFT, which in a few left the potential's cell as it was.", "In our tests the cohesive energies of 22 transition metals missed by 0.4 eV per atom on average, and a compound carries its elements' errors in proportion.", "The states at the Fermi level are averaged over about 0.1 eV.", "A label such as Ba1 counts that element's sites, in the structure's order.", "The formation energy is relative to bcc Ba, fcc Pd (ferromagnetic in r²SCAN, unlike the real metal; the moments lower that metal by about 10 meV per Pd atom) and fcc Ag.", "Our list of phases has no other structure of this formula, so none was compared."], "structure": {"cell": {"a": 5.811, "c": 28.725}, "sites": [["Ba", "3a", 0, 0, 0], ["Ba", "6c", 0, 0, 0.1402], ["Pd", "6c", 0, 0, 0.3327], ["Ag", "3b", 0, 0, 0.5], ["Ag", "18h", 0.1662, 0.8338, 0.4117]], "relaxed_in": "r²SCAN", "before_relaxation": {"source": "a calculated one from the Alexandria database", "space_group": "R-3m", "cell": {"a": 5.881, "c": 29.032}, "sites": [["Ba", "3a", 0, 0, 0], ["Ba", "6c", 0, 0, 0.1403], ["Pd", "6c", 0, 0, 0.3327], ["Ag", "3b", 0, 0, 0.5], ["Ag", "18h", 0.1665, 0.8335, 0.4121]]}}, "values": {"formation_energy_eV_per_atom": -0.235, "energy_above_hull_meV_per_atom": 90, "cohesive_energy_eV_per_atom": 3.1, "band_gap_eV": 0.0, "states_at_fermi_level_per_eV_per_atom": 0.52, "unenhanced_sommerfeld_coefficient_mJ_per_K2_per_mol_of_atoms": 1.22, "density_g_per_cm3": 8.18, "volume_Å3_per_atom": 23.34, "magnetic_order": "none", "dimensions_of_bonding": 3, "is_polar": false, "nearest_neighbours_Å": {"Pd–Ag": 2.79, "Ag–Ag": 2.9, "Ba–Pd": 3.36, "Ba–Ag": 3.41}, "neighbours": {"Ba1": "6 Pd at 3.36 Å, 12 Ag at 3.68 Å and 2 Ba at 4.03 Å", "Ba2": "12 Ag (6 at 3.41, 3 at 3.44 and 3 at 3.70 Å) and 4 Ba (3 at 3.68 and 1 at 4.03 Å)", "Pd": "6 Ag (3 at 2.79 and 3 at 2.82 Å), 3 Ba at 3.36 Å and 3 Pd at 3.36 Å", "Ag1": "6 Ag at 3.04 Å and 6 Ba at 3.44 Å [icosahedron]", "Ag2": "2 Pd at 2.79 and 2.82 Å, 5 Ag (2 at 2.90, 2 at 2.91 and 1 at 3.04 Å) and 5 Ba (2 at 3.41, 2 at 3.68 and 1 at 3.70 Å) [icosahedron]"}, "lowest_mixture_of_other_formulas": [{"formula": "Ba3Pd5Ag10", "space_group": "Amm2", "share_of_atoms": 0.5, "formation_energy_eV_per_atom": -0.33, "structure_is_from": "our own calculations"}, {"formula": "BaAg2", "space_group": "P6/mmm", "share_of_atoms": 0.458, "formation_energy_eV_per_atom": -0.291, "structure_is_from": "the Materials Project"}, {"formula": "BaPd2", "space_group": "Fd-3m", "share_of_atoms": 0.042, "formation_energy_eV_per_atom": -0.648, "structure_is_from": "the Materials Project"}], "energy_above_that_mixture_meV_per_atom": 90}, "notes_on_the_results": {"notes": ["The BaAg₂ in the mixture lies 7 meV per atom below a measured form, which is in space group Imma (COD 2009180).", "No lower state came from starting with parallel or opposed spins."]}, "run_times": {"relaxation_and_ground_state": ["The learned potential PET-MAD, first guess at the structure, which DFT may not use (12 atoms): 15 s on 4 vCPUs (Intel Xeon).", "r²SCAN single point, 9 runs (12 atoms): from 14 s (32 k-points, spin-polarised) to 32 s (392 k-points) on 4 vCPUs (Intel Xeon), summing to 3.3 min.", "r²SCAN single point, 4 runs (24 atoms, spin-polarised, light settings): from 11 s (98 k-points) to 38 s (100 k-points) on 16 vCPUs, summing to 86 s.", "r²SCAN relaxation (12 atoms, 196 k-points, 5 steps): 7 s on 16 vCPUs (AMD EPYC).", "r²SCAN single point with band energies (12 atoms, 196 k-points, bands at 98 k-points): 18 s on 16 vCPUs (Intel Xeon).", "Together these used 44 vCPU-minutes."]}}